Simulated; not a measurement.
{"formula": "Ti12ZnGa3", "space_group": "P4/mmm", "property": "magnetic ground state among collinear orders", "method": {"name": "r²SCAN", "program": "dft", "known_error": "On metals with no moment on V to Ni or in an f shell in our tests, it told rightly whether a magnet has a net moment or is an antiferromagnet in 4 of 7, gave moments to 7 of 18 that have no magnetic order, and made weak magnets' moments several times too large. Its competing phases and elements may have used any of our builds. Put on one zero, their energies agreed within 0.13 meV per atom in nine of ten, but about one magnetic run in fifty ended in another state."}, "notes": ["The moments are spins alone, and a site's is that within a sphere whose radius is about 0.4 of its atom's shortest bond.", "A label such as Ti4 counts that element's sites, in the structure's order."], "caution": "Some of these results are doubtful; see the notes after them.", "values": {"magnetic_order": "antiferromagnetic", "kind_of_order_is_decided_in_this_method": true, "net_moment_μB_per_formula_unit": 0.0, "site_moments_μB": {"Ti4": [0.57, -0.57], "Ti5": [0.49, -0.49]}, "list_of_orders": [{"order": "the ground state's order (spins opposed in all of the Ti4–Ti4 pairs at 2.83 Å and 1/5 of the Ti5–Ti5 pairs at 4.01 Å)", "energy_meV_per_magnetic_atom": -9.7}, {"order": "spins opposed in all of the Ti4–Ti4 pairs at 2.83 Å and none of the Ti5–Ti5 pairs at 4.01 Å (0.3 μB on Ti)", "energy_meV_per_magnetic_atom": -1.3}, {"order": "no moments", "energy_meV_per_magnetic_atom": 0}]}, "structure": {"cell": {"a": 4.027, "c": 15.956}, "sites": [["Ti", "1a", 0, 0, 0], ["Ti", "1b", 0, 0, 0.5], ["Ti", "2g", 0, 0, 0.2494], ["Ti", "4i", 0, 0.5, 0.1252], ["Ti", "4i", 0, 0.5, 0.375], ["Zn", "1c", 0.5, 0.5, 0], ["Ga", "1d", 0.5, 0.5, 0.5], ["Ga", "2h", 0.5, 0.5, 0.2493]], "relaxed_in": "r²SCAN", "starting_structure": "a calculated one from the Alexandria database"}, "ground_state": {"method": "r²SCAN", "program": "dft", "energy_above_hull_meV_per_atom": 10}, "notes_on_the_results": {"notes": ["By their coarse meshes of k-points, the list's energies can be several meV off.", "Spins are opposed in all of the Ti4–Ti4 pairs at 2.85 Å and in all of the Ti5–Ti5 pairs at 2.85 Å. The spins form alternating (102) layers, 1.8 Å apart. DFT often gives a metal weak moments that the real one lacks, so this one's may not be real.", "This is the lowest state found from 15 collinear starts. The list's distances and energies, per magnetic atom, are from rougher runs with fewer k-points, on the structure relaxed from parallel spins. With the two compared states relaxed and with the full k-points, this state lies 10.8 meV per magnetic atom below the state without moments. The atoms that count as magnetic here are 2/3 of the Ti."]}}